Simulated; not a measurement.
{"formula": "La2NiGa", "space_group": "P2_1/m", "property": "Bader charges", "method": {"name": "r²SCAN, with Bader's analysis of the density", "program": "our DFT code", "known_error": "In our tests on over 100 crystals, our DFT code's and VASP's mean charges of an element differed by 0.01 e in the median, and by about 0.3 e at most, in perchlorates, where our DFT code's match a calculation with all the electrons."}, "notes": ["Sites are numbered by element in the order of the structure's list, and are given only where an element's atoms differ by 0.05 e or more.", "A Bader charge is not an oxidation state: in a salt it's usually smaller, and in an alloy it also counts how the atoms share the space.", "Our own script averages the atoms' charges, and gives any maximum of the density on a bond between two like atoms of a non-metal or metalloid to those atoms.", "Electrons between the atoms, as in an electride, count as an atom's unless the density has a maximum there."], "structure": {"cell": {"a": 5.301, "b": 4.476, "c": 8.492, "beta": 96.76}, "sites": [["La", "2e", 0.2175, 0.25, 0.4519], ["La", "2e", 0.7379, 0.25, 0.9006], ["Ni", "2e", 0.1788, 0.25, 0.7974], ["Ga", "2e", 0.6894, 0.25, 0.2609]], "relaxed_in": "r²SCAN", "starting_structure": "a calculated one from the Alexandria database"}, "values": {"mean_charges_e": {"La": 1.07, "Ni": -1.11, "Ga": -1.04}, "charges_of_unlike_sites_e": {"La1": 0.97, "La2": 1.17}, "mean_basin_volumes_Å3": {"La": 26.2, "Ni": 21.9, "Ga": 25.6}}, "ground_state": {"method": "r²SCAN", "program": "our DFT code", "energy_above_hull_meV_per_atom": 14, "magnetic_order": "none"}, "run_times": {"this_property": ["Our DFT code, r²SCAN single point with Bader charges (8 atoms, 480 k-points): 18 s on 16 vCPUs (AMD EPYC)."]}}